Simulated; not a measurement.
{"formula": "Fe2B", "space_group": "I4/mcm", "property": "magnetic moments under pressure", "method": {"name": "r²SCAN, from cells of slightly less and more volume with the shape and atoms relaxed, at 0 K", "program": "dft", "known_error": "In our tests of r²SCAN on three strongly magnetic metals, the net moment's fall with pressure was within 12% of the measured one in two of them, but three times too small in YFe₂, and in 29 crystals whose d ln m/d ln V was 1 or more, another meta-GGA found no magnetic order in half, and typically differed by a factor of two in the rest."}, "notes": ["The remaining notes are on the crystal's structure and ground state.", "r²SCAN can give a metal moments that are too large, or that the real one lacks, and can choose the wrong order."], "caution": "The crystal's structure or ground state is in some doubt; see the notes after the results.", "values": {"log_moment_slope_with_log_volume": 0.83, "hydrostatic_bulk_modulus_GPa": 230}, "measured": ["Measured: bulk modulus 164 GPa.", "Measured: bulk modulus 235 GPa (powder, X-ray diffraction in a diamond anvil cell)."], "structure": {"cell": {"a": 5.095, "c": 4.231}, "sites": [["Fe", "8h", 0.1676, 0.6676, 0], ["B", "4a", 0, 0, 0.25]], "relaxed_in": "r²SCAN", "starting_structure": "a measured one from the Crystallography Open Database"}, "ground_state": {"method": "r²SCAN", "program": "dft", "energy_above_hull_meV_per_atom": 0, "magnetic_order": "ferromagnetic"}, "notes_on_the_results": {"notes": ["With 2% less and more volume (steps of 0.02 in ln V), and the shape and atoms relaxed, in the same magnetic order, the pressure changes by +4.80 and −4.41 GPa, which is a bulk modulus of 230 GPa. Each 1% of volume changes a by 0.31% and c by 0.38%.", "The integral of the spin density's size, which is 1.80 μB per atom, changes by −1.69% when squeezed and by +1.62% when stretched, so d ln m/d ln V is 0.83. The net moment changes by −0.071 and +0.067 μB per formula unit.", "The remaining notes are on the crystal's structure and ground state.", "Learned potentials relaxed some other structures of this formula and put them higher, and DFT didn't calculate them, so one may still be lower."]}, "run_times": {"this_property": ["r²SCAN relaxation in a fixed cell, 7 runs (6 atoms, 12×12×12 k-mesh, spin-polarised): from 10 s (1 step) to 34 s (3 steps) on 16 vCPUs, summing to 2.4 min."]}}